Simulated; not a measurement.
{"formula": "SrZnF4", "space_group": "I4_1/a", "property": "point defect", "of": {"defect": "Y on Sr's site"}, "method": {"name": "HSE06 supercell at one k-point, with the atoms held where r²SCAN left them after a search in PBEsol, and corrected for its size", "program": "VASP 6.6.1, with our DFT code for the band gap and the permittivities, and pydefect 0.10.1 for the correction"}, "notes": ["Charges from +1 to −1 were calculated, in a supercell of 60 atoms whose images lie 10.4 Å apart. There, at one mean-value k-point, away from Γ, VASP relaxed eleven defect structures with PBEsol, and then, with r²SCAN, the best at each charge that the defect held. A relaxation stops, often at its first step in the second functional, once it is predicted to gain under 4 meV more in the first or 8 meV in the second, and that gain is counted. One that runs out of steps may have up to 50 meV left. The size correction (after Kumagai and Oba) uses a static permittivity of 8.0 to 11.6 by axis.", "This Y has its usual valence at a charge of +1, so at −1 the last electrons may be trapped on the host's atoms beside it. Only the nearest neighbours are listed, so longer bonds may be left out.", "The remaining notes are on the crystal's structure and ground state.", "The gap of a halide in r²SCAN is typically 25 to 35% too narrow, by our tests."], "caution": "Some of these results are doubtful; see the notes after them.", "structure": {"origin_choice": 2, "cell": {"a": 5.445, "c": 11.635}, "sites": [["Sr", "4a", 0, 0.25, 0.125], ["Zn", "4b", 0, 0.25, 0.625], ["F", "16f", 0.1638, -0.0036, 0.7103]], "relaxed_in": "r²SCAN", "starting_structure": "a measured one from the Crystallography Open Database"}, "values": {"host_band_gap_eV": 7.6, "stable_charges": null, "transition_levels": [{"charges": "+1/-1", "above_valence_band_eV": null, "below_conduction_band_eV": null}]}, "ground_state": {"method": "r²SCAN", "program": "our DFT code", "energy_above_hull_meV_per_atom": 17, "magnetic_order": "none"}, "notes_on_the_results": {"notes": ["VASP then ran HSE06 on three of the defect's structures and on the perfect cell, with the atoms held. Those are the states that were stable in r²SCAN or might become so, and the hybrid hasn't tested any other charge. The valence-band top is the perfect cell's highest level, moved by r²SCAN's step from its k-point to the true top, and the gap of 7.6 eV is HSE06's by our DFT code.", "As the Fermi level rises through the gap, the defect's charge seems to go from +1 to −1. (+1/−1) isn't settled: at a charge of 0, the study in r²SCAN, with self-interaction taken out, traps its electron, and the hybrid binds it less than that study does, and by under 0.6 eV if at all, on a structure from that study. Whatever that state's energy, the charges +1 and −1 cross 6.65 eV above the valence-band top and 0.95 eV below the conduction-band bottom, so the donor level is at least that deep. The charge of −1 may not be stable at all, since the state at a charge of 0 may lie lower.", "Counting from the valence-band top, the study from r²SCAN's energies, in the same gap, has (+1/0) at 6.33 eV; (0/−1) unsettled at 6.59 eV. That study's energy at a charge of 0 isn't plain r²SCAN's, whose self-interaction tends to spread a carrier. The trapped electron's energy is taken from its orbital, as calculated in the same structure without that carrier.", "At a charge of +1, it has 8 F at 2.26 to 2.32 Å, where Sr had 8 F at 2.48 to 2.50 Å. At a charge of −1, it has 8 F at 2.20 to 2.38 Å, where Sr had 8 F at 2.48 to 2.50 Å, and one Zn atom has moved 1.4 Å off its site.", "With self-interaction taken out, the study in r²SCAN traps an electron 1.27 eV from the conduction-band bottom, at a charge of 0. Methods can differ by half an eV or more on such a carrier, even on one structure.", "At a charge of −1 the extra electrons spread widely from each of the search's usual starting structures that settled in PBEsol, whose conduction band lies too low. So four distorted starting structures were relaxed again at a k-point where that band lies 0.91 eV higher. The lowest structure that kept those electrons localised was relaxed in r²SCAN at the usual k-point, and kept them there too.", "These further numbers aren't settled. A state at a charge of 0 isn't counted, since a carrier is bound less than in r²SCAN with its self-interaction taken out. If it is counted, then by HSE06's own states, at +1, 0 and −1, the metastable (+1/0) lies 0.15 eV below the conduction-band bottom.", "HSE06 often makes so wide a gap too narrow, by a few tenths of an eV or, in the widest, by over 2 eV, so levels may lie further from one edge or both than is given, and one just inside the true gap may be missed.", "Another form of this crystal is 2 meV per atom lower, so this one may be unstable to a distortion that this supercell can't hold."], "on_the_method": {"known_error": "Twenty donors' levels were 0.13 eV from measured ones on average, but the eight deeper than 0.1 eV were 0.3 off and the worst 1.2."}}, "run_times": {"this_property": ["Our DFT code, r²SCAN single point (12 atoms, 75 k-points): 8 s on 4 vCPUs (AMD EPYC).", "Our DFT code, HSE06 single point with band energies (12 atoms, 32 k-points, bands at 1 k-point): 25 s on 16 vCPUs (AMD EPYC).", "Our DFT code, r²SCAN single point with band energies (12 atoms, 128 k-points, bands at 4 k-points): 9 s on 4 vCPUs (AMD EPYC).", "Our DFT code, r²SCAN DFPT Γ-point phonons, permittivity and Born charges with their ground state (12 atoms, 75 k-points, further k-points of its own for the field's response): 16 s on 16 vCPUs (AMD EPYC).", "pydefect, finite-size charge corrections, 17 runs: 2 to 3 s each on 4 vCPUs (AMD EPYC), summing to 45 s.", "Its runs, timed or not, include those on the perfect crystal, and the semilocal search for the defect's structures."]}}